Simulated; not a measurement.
{"formula": "ZnMnWO6", "space_group": "P4_2nm", "property": "band gap and magnetic moments under pressure", "method": {"name": "r²SCAN+U (U = 1.7 eV on Mn and 3 eV on W), from cells of slightly less and more volume with the shape and atoms relaxed, at 0 K", "program": "dft", "known_error": "In our tests of r²SCAN on nine mostly stiff crystals without moments, the gap's dE/d ln V was on average 1.0 eV from the measured one and its dE/dP 7 meV per GPa, though a soft crystal's error per GPa can be many times that, and those tests say nothing of a magnet's slopes."}, "notes": ["The slopes leave out spin–orbit coupling, which can change them.", "The remaining notes are on the crystal's structure and ground state.", "In our tests on oxides, the gap in r²SCAN with a U missed measured ones by 0.5 eV on average, and was about as often too wide as too narrow.", "r²SCAN+U can choose the wrong magnetic order, or give one to a crystal that really has none."], "values": {"gap_slope_with_pressure_meV_per_GPa": 20.1, "gap_slope_with_log_volume_eV": -4.23, "least_direct_gap_slope_with_log_volume_eV": -4.23, "log_moment_slope_with_log_volume": 0.54, "hydrostatic_bulk_modulus_GPa": 211}, "structure": {"cell": {"a": 4.592, "c": 8.86}, "sites": [["Zn", "2a", 0, 0, 0], ["Mn", "2a", 0, 0, 0.3295], ["W", "2a", 0, 0, 0.6675], ["O", "4c", 0.1846, 0.1846, 0.4955], ["O", "4c", 0.2036, 0.2036, 0.1749], ["O", "4c", 0.2096, 0.2096, 0.8156]], "relaxed_in": "r²SCAN+U (U = 1.7 eV on Mn and 3 eV on W)", "starting_structure": "a calculated one from the Alexandria database"}, "ground_state": {"method": "r²SCAN+U", "program": "dft", "energy_above_hull_meV_per_atom": 59, "band_gap_eV": 1.56, "band_gap_with_spin_orbit_eV": 1.56, "magnetic_order": "antiferromagnetic"}, "notes_on_the_results": {"notes": ["With 2% less and more volume (steps of 0.02 in ln V), and the shape and atoms relaxed, in the same magnetic order, the pressure changes by +4.42 and −4.00 GPa, which is a bulk modulus of 211 GPa. Each 1% of volume changes a by 0.38% and c by 0.24%.", "The r²SCAN+U gap changes by +83 meV when squeezed and by −86 meV when stretched, so dE/d ln V is −4.23 eV and dE/dP is 20.1 meV per GPa.", "The gap stays direct, so the least direct gap has nearly the same slope.", "The integral of the spin density's size, which is 0.37 μB per atom, changes by −1.02% when squeezed and by +1.12% when stretched, so d ln m/d ln V is 0.54."]}, "run_times": {"this_property": ["r²SCAN+U relaxation in a fixed cell, 5 runs (36 atoms, 147 k-points, spin-polarised): from 36 s (2 steps) to 71 s (5 steps) on 16 vCPUs (AMD EPYC), summing to 4.7 min.", "r²SCAN+U single point with band energies, 3 runs (36 atoms, 147 k-points, bands at 31 k-points, spin-polarised): 37 to 47 s each on 16 vCPUs (AMD EPYC), summing to 2.1 min.", "Together these used 1.8 vCPU-hours."]}}